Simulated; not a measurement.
{"formula": "GaV2O5", "space_group": "C2/c", "property": "phonon spectrum", "method": {"name": "harmonic phonons by finite displacements in r²SCAN+U", "program": "The DFT code for the forces and phonopy 4.13 for the interpolation, with our own scripts for the force constants and sums", "known_error": "In our tests of r²SCAN on magnetic insulators, mostly with a U, the highest optical frequency at Γ, without any longitudinal shift, was typically 1% from the measured one and at worst 35% (17 crystals), and the entropy, which lacks the spins' part, up to 22% too low (4)."}, "notes": ["The force constants are from frozen waves at 6 distinct wavevectors, on a superlattice that is at least 10 Å across.", "The LO–TO splitting is from Born charges and ε∞ found by perturbation theory with PBEsol+U, on the crystal as relaxed in PBEsol+U, with a U of 2.4 eV on V, so the longitudinal modes and the highest frequency are less sure than the rest.", "The sums over the modes are given whether or not the crystal survives to each temperature, and leave out anharmonicity, thermal expansion and the spins' part.", "An instability between the calculated wavevectors could be missed, as could a weak one to a uniform strain.", "The Debye temperature is that of a Debye spectrum with the same mean frequency, and can lie far from the usual one, which rests on the sound waves.", "The dispersion's lines are in the reciprocal axes of the conventional cell, and run from Γ up to the wave that doubles the primitive cell. A point with * is interpolated, which is least sure for the lowest branches, and can make a real mode imaginary. At ζ = 0 the longitudinal modes have their shift for that direction.", "Wavevectors q are in the reciprocal axes of the conventional cell. After ≡ comes the shortest equivalent one.", "The remaining notes are on the crystal's structure and ground state.", "In our tests on oxides, the gap in r²SCAN with a U missed measured ones by 0.5 eV on average, and was about as often too wide as too narrow.", "r²SCAN+U can choose the wrong magnetic order, or give one to a crystal that really has none."], "values": {"has_imaginary_modes": false, "highest_frequency_cm-1": 892, "optical_frequencies_at_gamma_cm-1": [30, 96, 116, 118, 148, 160, 169, 194, 197, 202, 204, 218, 227, 238, 247, 287, 309, 311, 316, 332, 364, 365, 379, 388, 388, 389, 399, 406, 415, 428, 446, 459, 476, 480, 485, 528, 572, 725, 732, 742, 746, 776, 862, 873, 888], "frequencies_at_zone_boundary_cm-1": {"q = (1/2, 1/2, 0)": [39, 87, 97, 102, 126, 139, 144, 148, 149, 169, 180, 211, 220, 230, 242, 250, 258, 291, 302, 306, 309, 314, 331, 335, 353, 376, 387, 390, 394, 399, 408, 411, 422, 454, 464, 481, 500, 508, 569, 569, 718, 746, 764, 766, 779, 852, 881, 887], "q = (0, 0, 1/2)": [58, 58, 94, 94, 108, 108, 145, 145, 169, 169, 189, 189, 202, 202, 224, 224, 234, 234, 308, 308, 330, 330, 352, 352, 376, 376, 386, 386, 402, 402, 415, 415, 439, 439, 444, 444, 500, 500, 591, 591, 730, 730, 744, 744, 838, 838, 890, 890], "q = (1/2, 1/2, 1/2)": [73, 77, 90, 103, 116, 132, 143, 163, 170, 177, 185, 208, 216, 234, 237, 245, 287, 291, 295, 301, 319, 323, 331, 340, 342, 374, 376, 386, 394, 401, 408, 415, 424, 455, 465, 479, 480, 544, 561, 570, 719, 747, 767, 767, 775, 859, 874, 884], "q = (1, 0, 0) ≡ (0, 1, 0)": [79, 105, 115, 126, 141, 150, 157, 193, 194, 194, 195, 216, 230, 241, 253, 264, 278, 291, 300, 302, 311, 320, 329, 334, 335, 351, 388, 394, 404, 406, 412, 415, 433, 440, 456, 484, 501, 539, 557, 569, 714, 743, 787, 792, 800, 808, 845, 855], "q = (1, 0, 1/2)": [96, 96, 115, 115, 158, 158, 178, 178, 189, 189, 207, 207, 232, 232, 259, 259, 296, 296, 303, 303, 314, 314, 327, 327, 333, 333, 400, 400, 407, 407, 416, 416, 431, 431, 461, 461, 536, 536, 553, 553, 728, 728, 792, 792, 802, 802, 852, 852]}, "dispersion_cm-1": {"(ζ, 0, 0)": {"ζ = 0": [0, 0, 0, 30, 96, 116, 118, 148, 161, 172, 194, 198, 202, 204, 218, 227, 238, 247, 308, 309, 311, 322, 332, 364, 365, 379, 388, 389, 399, 406, 415, 427, 438, 446, 476, 480, 485, 507, 553, 572, 732, 742, 746, 773, 827, 862, 873, 888], "ζ = 1/2*": [67, 101, 108, 117, 127, 140, 146, 150, 167, 172, 181, 194, 200, 229, 234, 250, 257, 258, 294, 308, 311, 320, 327, 361, 363, 379, 381, 385, 401, 413, 415, 416, 428, 431, 459, 487, 498, 518, 544, 571, 725, 731, 754, 779, 829, 834, 873, 882], "ζ = 1": [79, 105, 115, 126, 141, 150, 157, 193, 194, 194, 195, 216, 230, 241, 253, 264, 278, 291, 300, 302, 311, 320, 329, 334, 335, 351, 388, 394, 404, 406, 412, 415, 433, 440, 456, 484, 501, 539, 557, 569, 714, 743, 787, 792, 800, 808, 845, 855]}, "(0, ζ, 0)": {"ζ = 0": [0, 0, 0, 30, 96, 116, 120, 148, 160, 169, 194, 197, 202, 206, 218, 227, 238, 248, 287, 311, 311, 316, 332, 364, 365, 379, 388, 389, 389, 406, 414, 428, 443, 459, 475, 480, 485, 528, 552, 572, 725, 742, 746, 774, 776, 862, 873, 888], "ζ = 1/2*": [63, 83, 95, 120, 128, 143, 147, 152, 164, 181, 190, 196, 206, 208, 236, 251, 264, 271, 283, 304, 311, 322, 329, 356, 361, 378, 379, 389, 389, 409, 414, 416, 447, 453, 457, 486, 496, 538, 551, 567, 720, 740, 757, 779, 782, 845, 858, 882], "ζ = 1": [79, 105, 115, 126, 141, 150, 157, 193, 194, 194, 195, 216, 230, 241, 253, 264, 278, 291, 300, 302, 311, 320, 329, 334, 335, 351, 388, 394, 404, 406, 412, 415, 433, 440, 456, 484, 501, 539, 557, 569, 714, 743, 787, 792, 800, 808, 845, 855]}, "(0, 0, ζ)": {"ζ = 0": [0, 0, 0, 67, 96, 116, 118, 148, 169, 173, 194, 197, 204, 205, 218, 227, 238, 247, 309, 311, 312, 332, 349, 364, 365, 387, 388, 389, 397, 399, 406, 415, 443, 446, 462, 476, 480, 485, 572, 605, 728, 732, 742, 746, 822, 862, 873, 888], "ζ = 1/4*": [50, 50, 70, 84, 96, 109, 122, 139, 169, 189, 189, 194, 201, 206, 214, 227, 232, 243, 303, 317, 326, 327, 349, 361, 365, 384, 387, 388, 397, 401, 411, 415, 441, 444, 451, 455, 493, 495, 578, 602, 729, 731, 743, 745, 827, 850, 883, 889], "ζ = 1/2": [58, 58, 94, 94, 108, 108, 145, 145, 169, 169, 189, 189, 202, 202, 224, 224, 234, 234, 308, 308, 330, 330, 352, 352, 376, 376, 386, 386, 402, 402, 415, 415, 439, 439, 444, 444, 500, 500, 591, 591, 730, 730, 744, 744, 838, 838, 890, 890]}}, "density_of_states": {"bin_width_cm-1": 50, "percent_of_modes": [0, 5, 9, 10, 9, 7, 10, 10, 11, 6, 3, 4, 0, 0, 5, 5, 2, 5]}, "mean_frequency_cm-1": 386, "mean_frequency_by_element_cm-1": {"Ga": 266, "V": 276, "O": 454}, "debye_temperature_of_the_mean_frequency_K": 740, "widest_gap_cm-1": 109, "branch_groups": [{"branches": 40, "range_cm-1": [0, 605], "kinetic_energy_percent": {"O": 56, "V": 29, "Ga": 14}}, {"branches": 8, "range_cm-1": [714, 892], "kinetic_energy_percent": {"O": 93}}], "zero_point_energy_meV_per_atom": 71.8, "vibrational_free_energy_meV_per_atom": {"50 K": 72, "100 K": 70, "200 K": 62, "298 K": 47, "600 K": -34, "1000 K": -196}, "vibrational_entropy_J_per_K_mol_atoms": {"50 K": 1.0, "100 K": 4.0, "200 K": 11.4, "298 K": 18.0, "600 K": 32.7, "1000 K": 44.7}, "isochoric_heat_capacity_J_per_K_mol_atoms": {"50 K": 2.3, "100 K": 7.1, "200 K": 14.5, "298 K": 18.5, "600 K": 22.8, "1000 K": 24.1}, "isochoric_specific_heat_at_298_K_J_per_g_K": 0.587, "mean_on_site_force_constant_N_per_m": {"Ga": 401, "V": 297, "O": 245}, "rms_displacement_along_one_axis_at_298_K_Å": {"Ga": 0.065, "V": 0.075, "O": 0.091}, "rms_displacement_along_one_axis_at_0_K_Å": {"Ga": 0.036, "V": 0.041, "O": 0.058}, "rms_displacement_by_axis_at_298_K_Å": {"Ga": {"a": 0.062, "b": 0.063, "c": 0.068}, "V": {"a": 0.067, "b": 0.07, "c": 0.081}, "O": {"a": 0.08, "b": 0.085, "c": 0.1}}}, "structure": {"cell": {"a": 7.597, "b": 7.853, "c": 7.428, "beta": 121.1}, "sites": [["Ga", "4e", 0, 0.3705, 0.25], ["V", "4a", 0, 0, 0], ["V", "4c", 0.25, 0.25, 0], ["O", "4e", 0, 0.8911, 0.25], ["O", "8f", 0.0363, 0.2452, 0.0691], ["O", "8f", 0.2189, 0.488, 0.8883]], "relaxed_in": "r²SCAN+U (U = 1 eV on V)", "starting_structure": "a calculated one from the Alexandria database"}, "ground_state": {"method": "r²SCAN+U", "program": "dft", "energy_above_hull_meV_per_atom": 112, "magnetic_order": "antiferromagnetic"}, "notes_on_the_results": {"notes": ["The optical frequencies at Γ are without the shift of the longitudinal modes, which takes none above the highest.", "The zone's boundary is listed only where a wave doubles the cell. The softest mode there has 58% of its kinetic energy on V and 36% on O. V moves furthest.", "The forces are those of its calculated antiferromagnetic order at 0 K.", "The remaining notes are on the crystal's structure and ground state.", "Another structure of this formula, one from the Materials Project in space group P-1, lies 111 meV per atom below the crystal."]}, "run_times": {"this_property": ["r²SCAN+U single point, 125 runs (spin-polarised): from 34 s (16 atoms, 288 k-points) to 3.6 min (32 atoms, 144 k-points) on 16 vCPUs, summing to 3.7 h.", "PBEsol+U single point, 4 runs (16 atoms, spin-polarised): from 8 s (32 k-points, light settings) to 16 s (45 k-points) on 4 vCPUs (AMD EPYC), summing to 47 s.", "PBEsol+U single point, 2 runs (16 atoms, spin-polarised): 20 s (256 k-points) and 23 s (200 k-points) on 16 vCPUs.", "PBEsol+U search for the lowest filling of the orbitals, 2 runs (16 atoms, 18 k-points, spin-polarised, light settings): 8 s to 1.9 min each on 4 vCPUs.", "PBEsol+U relaxation (16 atoms, 100 k-points, spin-polarised, 7 steps): 24 s on 16 vCPUs (AMD EPYC).", "PBEsol+U single point with band energies, 2 runs (16 atoms, 200 k-points, spin-polarised): 17 s (bands at 22 k-points) and 34 s (bands at 307 k-points) on 16 vCPUs (AMD EPYC).", "PBEsol+U DFPT permittivity and Born charges with their ground state (16 atoms, 128 k-points, further k-points of its own for the field's response, spin-polarised): 2.6 min on 16 vCPUs (AMD EPYC).", "phonopy, phonon spectrum and thermal properties from given force constants (16 atoms): 14 s on 4 vCPUs (Intel Xeon).", "phonopy, phonon density of states from given force constants (16 atoms): 5 s on 4 vCPUs (Intel Xeon).", "phonopy, phonon dispersion from given force constants (16 atoms): 2 s on 4 vCPUs (AMD EPYC).", "Together these used 60 vCPU-hours."]}}